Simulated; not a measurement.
{"formula": "Zn2CrSbO6", "space_group": "P2_1/m", "property": "relaxed structure and formation energy", "method": {"name": "r²SCAN+U (U = 1 eV on Cr)", "program": "dft", "known_error": "On oxides and halides with a U in our tests, it missed measured formation enthalpies by 0.03 eV per atom and volumes by 1% on average. Its competing phases and elements may have used any of our builds. Put on one zero, their energies agreed within 0.13 meV per atom in nine of ten, but about one magnetic run in fifty ended in another state."}, "notes": ["A learned potential took the relaxation's first steps, and DFT finished it. No distortion of lower symmetry was looked for, except any that an order of spins or orbitals brings, so the crystal may be unstable against one.", "The values with spin–orbit coupling rest on a further run, with no atom moved and the spins started along c. All the others leave it out.", "The hull is built from a list of measured and predicted phases of these elements, in the same method. Most of those were relaxed by a learned potential and then loosely by DFT, which in a few left the potential's cell as it was.", "The energies of the metals with a U, and of O₂, F₂ and Cl₂, each have a shift that is fitted to measured formation enthalpies.", "A label such as Zn1 counts that element's sites, in the structure's order.", "The formation energy is relative to hcp Zn, Cr's fitted energy, rhombohedral Sb and O₂'s fitted energy.", "Our list of phases has no other structure of this formula, so none was compared.", "The relaxed crystal is itself among the listed phases, one from the Materials Project.", "In our tests on oxides, the gap in r²SCAN with a U missed measured ones by 0.5 eV on average, and was about as often too wide as too narrow.", "r²SCAN+U can choose the wrong magnetic order, or give one to a crystal that really has none."], "caution": "Some of these results are doubtful; see the notes after them.", "values": {"formation_energy_eV_per_atom": -1.809, "energy_above_hull_meV_per_atom": 93, "band_gap_eV": 1.96, "gap_is_direct": false, "least_direct_gap_eV": 2.01, "density_g_per_cm3": 6.49, "volume_Å3_per_atom": 10.24, "magnetic_order": "ferromagnetic", "kind_of_order_is_decided_in_this_method": false, "net_moment_μB_per_formula_unit": 3.0, "formation_energy_with_spin_orbit_eV_per_atom": -1.805, "band_gap_with_spin_orbit_eV": 1.97, "dimensions_of_bonding": 3, "is_polar": false, "nearest_neighbours_Å": {"Sb–O": 1.95, "Zn–O": 1.97, "Cr–O": 1.99}, "neighbours": {"Zn1": "8 O (4 at 2.03 to 2.09 and 4 at 2.56 to 2.68 Å)", "Zn2": "8 O (4 at 1.97 to 2.19 and 4 at 2.67 to 2.74 Å) [1 more O at 3.17 Å]", "Cr": "6 O (2 at 1.99, 2 at 2.01 and 2 at 2.03 Å) [CrO₆ octahedron, angles 85 to 95°]", "Sb": "6 O (2 at 1.95, 2 at 1.96 and 2 at 2.05 Å) [SbO₆ octahedron, angles 86 to 94°]", "O1": "2 Sb at 2.05 Å and 2 Zn at 2.09 and 2.19 Å", "O2": "2 Zn at 1.97 and 2.03 Å and 2 Cr at 2.03 Å", "O3 and O4": "1 Sb at 1.95 to 1.96 Å, 1 Cr at 1.99 to 2.01 Å and 3 Zn (1 at 2.00 to 2.03 and 2 at 2.56 to 2.74 Å)"}, "shortest_distances_of_other_pairs_Å": {"Zn–Cr": 3.01, "Zn–Sb": 3.15, "Zn–Zn": 3.53, "Cr–Sb": 3.67, "Cr–Cr": 3.8, "Sb–Sb": 3.8}, "lowest_mixture_of_other_formulas": [{"formula": "ZnCr2O4", "space_group": "Fd-3m", "share_of_atoms": 0.35, "formation_energy_eV_per_atom": -2.261, "structure_is_from": "the Materials Project"}, {"formula": "Zn7Sb2O12", "space_group": "Cmme", "share_of_atoms": 0.35, "formation_energy_eV_per_atom": -1.715}, {"formula": "ZnSb2O6", "space_group": "P4_2/mnm", "share_of_atoms": 0.3, "formation_energy_eV_per_atom": -1.703, "structure_is_from": "the Materials Project"}], "energy_above_that_mixture_meV_per_atom": 93}, "structure": {"cell": {"a": 5.16, "b": 7.596, "c": 5.227, "beta": 90.01}, "sites": [["Zn", "2e", 0.0116, 0.25, 0.4462], ["Zn", "2e", 0.518, 0.25, 0.9798], ["Cr", "2a", 0, 0, 0], ["Sb", "2d", 0.5, 0, 0.5], ["O", "2e", 0.6293, 0.25, 0.5761], ["O", "2e", 0.8866, 0.25, 0.0773], ["O", "4f", 0.1792, 0.0665, 0.6765], ["O", "4f", 0.3284, 0.0666, 0.1811]], "relaxed_in": "r²SCAN+U (U = 1 eV on Cr)", "before_relaxation": {"source": "a calculated one from the Alexandria database", "space_group": "P2_1/m", "cell": {"a": 5.25, "b": 7.715, "c": 5.3, "beta": 90.05}, "sites": [["Zn", "2e", 0.011, 0.25, 0.448], ["Zn", "2e", 0.5206, 0.25, 0.9814], ["Cr", "2a", 0, 0, 0], ["Sb", "2d", 0.5, 0, 0.5], ["O", "2e", 0.629, 0.25, 0.5785], ["O", "2e", 0.8881, 0.25, 0.0791], ["O", "4f", 0.1797, 0.0663, 0.6756], ["O", "4f", 0.3295, 0.0664, 0.1807]]}}, "notes_on_the_results": {"notes": ["Another state ties with parallel spins, which are shown by convention.", "Through its 8 O, Zn1 shares faces with 2 Cr, edges with 4 Zn and 4 Sb, and corners with 6 Zn and 2 Cr. Through its 8 O, Zn2 shares faces with 2 Sb, edges with 4 Zn and 4 Cr, and corners with 6 Zn and 2 Sb. Through its 6 O, Cr shares faces with 2 Zn, edges with 4 Zn, and corners with 2 Zn, 2 Cr (Cr–O–Cr 139°) and 4 Sb. Through its 6 O, Sb shares faces with 2 Zn, edges with 4 Zn, and corners with 2 Zn, 4 Cr and 2 Sb (Sb–O–Sb 136°).", "The magnetic order is undecided, since the lowest states are too close to rank with confidence.", "The gap depends on the order: in r²SCAN+U and on the same k-points, another state, with opposed spins and no net moment, has a gap that is 0.08 eV wider.", "Occupations of the d shells' natural orbitals, out of 1 for each spin, with U = 1 eV on Cr: Cr, majority 0.99, 0.98 × 2, 0.31, 0.29 and minority 0.23, 0.22, 0.10, 0.09, 0.07.", "The band gap is indirect, from the zone-boundary point k = (0.5, 0, −0.5) to Γ. Both edges of the gap belong to the majority spin. The least direct gap within one spin lies at Γ. Here k is in the reciprocal axes of the conventional cell."]}, "run_times": {"relaxation_and_ground_state": ["The learned potential PET-OMat, first guess at the structure, which DFT may not use (20 atoms): 6 s on 4 vCPUs (Intel Xeon).", "r²SCAN+U single point, 7 runs (20 atoms): from 14 s (54 k-points, light settings) to 23 s (64 k-points, spin-polarised, light settings) on 4 vCPUs (AMD EPYC), summing to 2.1 min.", "r²SCAN+U single point, 19 runs (spin-polarised): from 7 s (20 atoms, 72 k-points, light settings) to 28 s (40 atoms, 96 k-points) on 16 vCPUs, summing to 4.2 min.", "r²SCAN+U relaxation (20 atoms, 54 k-points, spin-polarised, 6 steps): 16 s on 16 vCPUs (AMD EPYC).", "r²SCAN+U single point with band energies, 3 runs (20 atoms, spin-polarised): from 10 s (36 k-points, bands at 16 k-points) to 24 s (192 k-points, bands at 100 k-points) on 16 vCPUs (AMD EPYC), summing to 53 s.", "r²SCAN+U+SOC single point with band energies (20 atoms, 36 k-points, bands at 16 k-points): 20 s on 16 vCPUs (AMD EPYC).", "Together these used 1.7 vCPU-hours."]}}